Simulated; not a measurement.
{"formula": "Tl2Te2Se3", "space_group": "C2/m", "property": "electric field gradients and quadrupole couplings", "method": {"name": "r²SCAN+rVV10", "program": "dft", "known_error": "In our tests on 74 crystals, 83 quadrupole couplings of various elements lay typically 10% from the measured ones, and within 25% four times in five, though small ones can be far off."}, "notes": ["The gradients are for atoms at rest. Vzz is the tensor's principal value of largest size. A site's number counts its element's sites in the structure's order.", "Spin–orbit coupling is left out, which can move the gradients at and beside Tl and Te. In our tests it moved some heavy elements' by next to nothing, and Bi's in Bi₂Se₃ by over half.", "We haven't compared a gradient at Tl with measurement, so the known error doesn't cover it."], "caution": "Some of these results are doubtful; see the notes after them.", "structure": {"cell": {"a": 13.952, "b": 4.843, "c": 6.403, "beta": 91.16}, "sites": [["Tl", "4i", 0.3946, 0, 0.2195], ["Te", "4i", 0.1357, 0, 0.3286], ["Se", "2a", 0, 0, 0], ["Se", "4i", 0.2965, 0, 0.7631]], "relaxed_in": "r²SCAN+rVV10", "starting_structure": "a calculated one from the Alexandria database"}, "values": {"sites": {"Tl": {"Vzz_1e21_V_per_m2": 7.83, "asymmetry": 0.3}, "Te": {"Vzz_1e21_V_per_m2": 52.4, "asymmetry": 0.78}, "Se1": {"Vzz_1e21_V_per_m2": 48.1, "asymmetry": 0.12, "Vzz_axis": "towards a neighbouring Te"}, "Se2": {"Vzz_1e21_V_per_m2": 41.0, "asymmetry": 0.21, "Vzz_axis": "along b"}}}, "ground_state": {"method": "r²SCAN+rVV10", "program": "dft", "energy_above_hull_meV_per_atom": 73, "magnetic_order": "none"}, "notes_on_the_results": {"notes": ["By Löwdin's projections, Se1's p orbital along the axis of Vzz holds 1.12 electrons, and the two across it 1.62 each on average; Se2's p orbital along the axis of Vzz holds 1.12 electrons, and the two across it 1.60 each on average. These counts move charge from anions to cations, so they compare only between sites with like neighbours, and to about 0.03 electron. In our tests such counts followed large changes of a gradient, but not always those of about 10%.", "At Tl and Te, a coarser mesh of k-points may change the gradient by up to a quarter, or by 0.04 × 10²¹ V/m² where it is small."]}, "run_times": {"this_property": ["r²SCAN+rVV10 single point with electric field gradients, 2 runs (7 atoms): 15 s (1,920 k-points) and 24 s (900 k-points) on 16 vCPUs.", "r²SCAN+rVV10 single point (7 atoms, 432 k-points): 21 s on 16 vCPUs (Intel Xeon).", "Together these used 16 vCPU-minutes."]}}